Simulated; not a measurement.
{"formula": "Sr6BiAl(BO3)6", "space_group": "R-3", "property": "vacancy", "of": {"defect": "Bi vacancy", "ends_as": "Sr on Bi's site beside a vacancy of Sr", "charge": 0}, "method": {"name": "r²SCAN supercell, relaxed in a fixed cell", "program": "dft", "known_error": "In 25 pure metals the vacancy's energy was 0.3 eV from the measured one on average and up to 1.1 eV off, and five vacancies other than O's in compounds with a gap were 0.2 to 1.1 eV too low; no alloy or metallic compound was checked, and of magnetic compounds only two oxides, whose O vacancies were 0.3 and 0.9 eV too high."}, "notes": ["It is in a supercell of 128 atoms that repeats every 12.2 Å.", "In the compound the chemical potential of Bi is at most its element's, and wherever it is lower, the vacancy costs less by as much.", "Only the neutral defect was calculated, though in a crystal with a gap a charged one may cost less.", "The values leave out spin–orbit coupling.", "The remaining notes are on the crystal's structure and ground state.", "With spin–orbit coupling a gap in r²SCAN is usually too narrow, so it needn't be nearer the real one than the gap without."], "caution": "Some of these results are doubtful; see the notes after them.", "structure": {"cell": {"a": 12.234, "c": 9.146}, "sites": [["Sr", "18f", 0.0419, 0.472, 0.3039], ["Bi", "3a", 0, 0, 0], ["Al", "3b", 0, 0, 0.5], ["B", "18f", 0.0572, 0.1914, 0.2471], ["O", "18f", 0.0073, 0.2619, 0.1965], ["O", "18f", 0.0322, 0.866, 0.1572], ["O", "18f", 0.0386, 0.1485, 0.3896]], "relaxed_in": "r²SCAN", "starting_structure": "a calculated one from the Materials Cloud three-dimensional crystals database, as copied in the data set Massive Atomic Diversity"}, "values": {"formation_energy_with_its_atom_put_in_its_element_eV": 6.01, "the_same_with_no_atom_moved_eV": 8.36, "element_as": "rhombohedral Bi (space group R-3m)", "change_of_net_moment_muB": 1.0}, "ground_state": {"method": "r²SCAN", "program": "dft", "energy_above_hull_meV_per_atom": 0, "magnetic_order": "none"}, "notes_on_the_results": {"notes": ["Relaxing moves the nearest atoms: 6 O by 0.11 Å outwards on average. One Sr atom moves into the empty site and leaves its own, so the defect is an antisite beside a vacancy of Sr. The distances that shorten by 0.4 Å or more, to under 3.6 Å, are 1 O–Sr from 3.57 to 2.46 Å, 1 O–Sr from 4.20 to 2.47 Å, 1 O–Sr from 5.09 to 2.48 Å, 1 O–Sr from 5.55 to 2.51 Å, 1 O–Sr from 6.11 to 2.53 Å, 1 B–Sr from 5.19 to 3.12 Å and 5 more, which may include new bonds.", "The crystal's gap in r²SCAN is 4.77 eV, and the vacancy leaves 1.0 empty states in it, about 0.5 eV above the valence band, and 2.0 empty states in it, about 1.1 eV above the valence band. Its filled levels lie up to about 0.2 eV above the valence band.", "Many real oxides, nitrides and halides trap a hole on one or two anions beside a cation's vacancy, and a functional without exact exchange tends to spread it. So such a vacancy's empty levels may lie much deeper in the gap, and nothing here shows that it is a shallow acceptor.", "A learned potential (PET-OMat) gave DFT its first guess, and found no other low minimum by pushing the atoms around this vacancy. Three further starting structures for DFT had a new bond between two of the vacancy's anions, or one anion moved into the empty site. Those gave no clearly lower form. The potential also relaxed nearby atoms of other elements into the empty site. Only its lowest result was a further starting structure for DFT, with one Sr moved in from 4.0 Å away. That led to the lowest form. No run began with a new bond between the anions around the site that the Sr left, which might lower the form with the moved Sr. A form with the site still empty could persist behind a barrier, which wasn't calculated. Such a search can miss a still lower form. Also relaxed: the same site from its first guess, 1.06 eV higher (its largest move is O's 0.24 Å and its highest filled level lies about 0.3 eV above the valence band); the same site from a starting structure with bonded anions, 1.18 eV higher (its largest move is O's 1.59 Å and its shortest new contact is O–O at 1.34 Å); the same site from a starting structure with bonded anions, 1.97 eV higher (its largest move is O's 1.35 Å and its shortest new contact is O–O at 1.47 Å). Part of that comparison is only on the relaxation's coarser k-points.", "The remaining notes are on the crystal's structure and ground state.", "Without spin–orbit coupling, a wide gap in r²SCAN of an oxide of Bi is typically within about 10% of the measured edge of absorption."]}, "run_times": {"this_property": ["The learned potential PET-OMat, relaxations of a supercell with a vacancy (127 atoms, 1 defect position): 1.9 min on 16 vCPUs (AMD EPYC).", "r²SCAN relaxation in a fixed cell, 8 runs (127 atoms, 4 k-points): from 19 s (spin-polarised, 2 steps) to 7.0 min (spin-polarised, 9 steps) on 16 vCPUs, summing to 17 min.", "r²SCAN single point, 11 runs: from 9 s (32 atoms, 4×4×4 k-mesh) to 3.8 min (127 atoms, 4 k-points, spin-polarised) on 16 vCPUs, summing to 9.9 min.", "r²SCAN single point (32 atoms, 16 k-points): 16 s on 4 vCPUs (Intel Xeon).", "r²SCAN relaxation in a fixed cell, 3 runs (4 k-points): from 85 s (128 atoms, 6 steps) to 12 min (127 atoms, spin-polarised, 10 steps) on 16 vCPUs (Intel Xeon), summing to 21 min.", "r²SCAN single point, 5 runs (127 atoms, 4 k-points, spin-polarised): 89 s to 11 min each on 4 vCPUs (Intel Xeon), summing to 23 min.", "r²SCAN single point (127 atoms, 16 k-points, spin-polarised): 4.8 min on 16 vCPUs (Intel Xeon).", "Together these used 16 vCPU-hours.", "Its runs, timed or not, include those on the perfect crystal, but not any shared ones behind its element's energy.", "Besides those, the learned potential PET-OMat, relaxations with an atom of another element moved into the empty site: 21 min on 16 vCPUs (AMD EPYC), for 64 vacancies at once."]}}